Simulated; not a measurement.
{"formula": "Zr2PdGa3", "space_group": "P6_3/mmc", "property": "magnetic ground state among collinear orders", "method": {"name": "r²SCAN", "program": "dft", "known_error": "On metals with no moment on V to Ni or in an f shell in our tests, it told rightly whether a magnet has a net moment or is an antiferromagnet in 4 of 7, gave moments to 7 of 18 that have no magnetic order, and made weak magnets' moments several times too large. Its competing phases and elements may have used any of our builds. Put on one zero, their energies agreed within 0.13 meV per atom in nine of ten, but about one magnetic run in fifty ended in another state."}, "notes": ["The moments are spins alone, and a site's is that within a sphere whose radius is about 0.4 of its atom's shortest bond.", "r²SCAN can give a metal moments that are too large, or that the real one lacks, and can choose the wrong order."], "caution": "Some of these results are doubtful; see the notes after them.", "structure": {"cell": {"a": 5.319, "c": 8.312}, "sites": [["Zr", "4f", "1/3", "2/3", 0.0701], ["Pd", "2a", 0, 0, 0], ["Ga", "6h", 0.8287, 0.6574, 0.25]], "relaxed_in": "r²SCAN", "starting_structure": "a calculated one from the Alexandria database"}, "values": {"magnetic_order": "ferromagnetic", "kind_of_order_is_decided_in_this_method": false, "net_moment_μB_per_formula_unit": 1.6, "magnetisation_T": 0.18, "site_moments_μB": {"Zr": 0.51, "Pd": 0.06}, "spin_polarisation_at_fermi_level_percent": -30, "list_of_orders": [{"order": "parallel spins", "energy_meV_per_magnetic_atom": 0}, {"order": "spins opposed in half of the Zr–Zr pairs at 3.28 Å (0.2 to 0.6 μB on Zr)", "energy_meV_per_magnetic_atom": 3.7}, {"order": "spins opposed in 1/3 of the Zr–Zr pairs at 3.28 Å", "energy_meV_per_magnetic_atom": 3.9}, {"order": "spins opposed in 2/3 of the Zr–Zr pairs at 3.28 Å (0.3 μB on Zr)", "energy_meV_per_magnetic_atom": 28}]}, "ground_state": {"method": "r²SCAN", "program": "dft", "energy_above_hull_meV_per_atom": 35}, "notes_on_the_results": {"notes": ["By their coarse meshes of k-points, the list's energies can be several meV off.", "The polarisation is averaged over about 0.1 eV, and is negative since it favours the minority spin.", "Another structure of this formula, one from Alexandria in space group Cm, lies 21 meV per atom below the crystal.", "The magnetic order is undecided, since the lowest states are too close to rank with confidence. One of them has opposed spins and no net moment, and the values are for another.", "This is the lowest state found from 11 collinear starts. The list's distances and energies, per Zr, are from rougher runs with fewer k-points, on the structure relaxed from parallel spins. With the two compared states relaxed and with the full k-points, the best other state lies 1.3 meV per Zr higher. The list leaves out further states, from +30 up."]}}